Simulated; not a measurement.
{"formula": "KGe3TaO9", "space_group": "P-6c2", "property": "surface energy and band edges", "of": {"face": "(2 1 -3 0)", "terminations": ["half a plane of O, with GeO at 0.11 Å beneath it as cut", "half a plane of O, with 2 O at 0.16 Å and Ge at 0.34 Å beneath it as cut"]}, "method": {"name": "r²SCAN on a slab", "program": "dft"}, "notes": ["The cut leaves half of one plane on each side, and a face that ends in a whole plane can have very different values.", "The cut breaks 10.1 K–O (2.93 to 3.56 Å), 3.7 Ge–O (1.73 to 1.76 Å) and 2.6 Ta–O (1.97 Å) bonds per nm², for the two new faces together.", "The slab's two sides differ, so its energy and stress are their means, and any pair of numbers is in the order of the terminations.", "The slab is bare and stoichiometric. A learned potential (PET-OMat) chose its cut.", "The values leave out spin–orbit coupling.", "The remaining notes are on the crystal's structure and ground state.", "In a wide-gap oxide of Ti, V, Nb, Ta, Mo or W, the gap in r²SCAN is typically 0 to 15% below the measured edge of absorption, by our tests."], "caution": "Some of these results are doubtful; see the notes after them.", "values": {"mean_surface_energy_J_per_m2": null, "ionisation_energy_eV": null, "electron_affinity_eV": null}, "structure": {"cell": {"a": 6.99, "c": 10.215}, "sites": [["K", "2a", 0, 0, 0], ["Ge", "6k", 0.4485, 0.0429, 0.25], ["Ta", "2c", "1/3", "2/3", 0], ["O", "6k", 0.4013, 0.2676, 0.25], ["O", "12l", 0.1066, 0.429, 0.1099]], "relaxed_in": "r²SCAN", "starting_structure": "a measured one from the Crystallography Open Database", "slab": {"atoms": 224, "thickness_A": 18.3, "surface_cell": {"a": 10.22, "b": 18.49, "gamma": 90.0}}}, "ground_state": {"method": "r²SCAN", "program": "dft", "energy_above_hull_meV_per_atom": 12, "magnetic_order": "none"}, "notes_on_the_results": {"notes": ["As cut, the slab has an electric field inside, from a polar cut or from charge that passes between its sides, and it wasn't relaxed. Another termination of this face needn't have one. Such a field tilts a slab's levels, and makes its energy depend on its thickness. So its figures are unreliable, and none is given as a value."], "on_the_method": {"known_error": "None applies, since it gives no value."}}, "run_times": {"this_property": ["The learned potential PET-OMat, first guess at the structure, which DFT may not use (28 atoms): 14 s on 4 vCPUs (AMD EPYC).", "The learned potential PET-OMat, screening and relaxations of candidate slabs, 8 runs: from 8 s (at most 128 atoms) to 18 min (at most 128 atoms, 9 faces) on 16 vCPUs, summing to 57 min.", "r²SCAN single point, 31 runs: from 15 s (56 atoms, 18 k-points) to 17 min (224 atoms, 18 k-points, cell with vacuum) on 16 vCPUs (AMD EPYC), summing to 2.6 h.", "r²SCAN single point, 3 runs (28 atoms): from 32 s (28 k-points) to 48 s (42 k-points) on 4 vCPUs (AMD EPYC), summing to 1.9 min.", "r²SCAN relaxation in a fixed cell, 3 runs (cell with vacuum): from 6.2 min (140 atoms, 2 k-points, 26 steps) to 21 min (224 atoms, 8 k-points, 14 steps) on 16 vCPUs, summing to 35 min.", "r²SCAN single point with band energies (224 atoms, 18 k-points, bands at 10 k-points, cell with vacuum): 11 min on 32 vCPUs (AMD EPYC).", "r²SCAN single point with band energies (28 atoms, 18 k-points, bands at 1 k-point): 15 s on 4 vCPUs (AMD EPYC).", "HSE06 single point with band energies (28 atoms, 18 k-points, bands at 1 k-point): 38 s on 16 vCPUs (AMD EPYC).", "Together these used 72 vCPU-hours.", "These runs were for 9 cuts of its faces together."]}}